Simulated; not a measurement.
{"fragment": "CH3N(C)CH2CNC", "formula": "C5H5N2", "face": "Ni(111)", "about": "Part of a network of reactions for the thermal atomic layer deposition of Ni on itself. The slab was cut from the crystal at rev-vdW-DF2's lattice (a = 3.497 Å), and is 6.1 Å thick, with its lowest 50% of atoms held. It's a magnet in rev-vdW-DF2, with up to 0.7 μB on an atom, and the learned potentials that proposed its structures take no spin. In rev-vdW-DF2's tests of this slab with Cl, CO and an adatom, a finer k-mesh than the energies' moved an energy of adsorption by up to 0.01 eV (0.8%), a wider cell (where the site was the same) by 0.007 eV (0.4%), and more held layers by 0.01 eV (0.6%), where the percentages are of those energies' mean size. r²SCAN+rVV10 makes the clean slab a stronger magnet than rev-vdW-DF2 does (0.81 μB an atom against 0.65), and can stand apart on it: counted from CH₄ and H₂, it puts a C atom 0.48 eV higher, against at most 0.13 on the pure metals without spin.", "method": "Plane-wave PAW DFT. rev-vdW-DF2 made the structures and vibrations, from starts that learned potentials proposed, and r²SCAN+rVV10, optB88-vdW and RPBE are single points on those structures. optB88-vdW is close kin to rev-vdW-DF2, so their agreement shows little, and RPBE has no dispersion, so it binds large fragments too weakly. A star marks what is adsorbed. Each fragment is alone in its cell on a clean face, where a film that grows is crowded and rough. Energies are electronic, with no zero-point energy unless they say so. The slab is Ni64, with its lowest 32 atoms held, in a cell of 0.85 nm² by 22.5 Å, with a dipole correction. Its k-mesh is 2×2 shifted for structures and 3×3 shifted for energies, which are extrapolated from a Gaussian smearing of 0.2 eV. Each energy had a search for lower electronic states. rev-vdW-DF2's also tested for a magnet, and the other methods have spin only where it found one. Free molecules and solids were relaxed in rev-vdW-DF2 too, in cells and meshes of their own, and each method has one cutoff for them and the slab. Atoms count as bonded within 1.22 times the sum of their covalent radii plus 0.1 Å, and hollows of different stacking aren't told apart. Wavenumbers are with the slab held still, so by the reduced mass the stretch of a bond to one of its atoms is too low, by up to about half where that atom is much the lighter.", "search": "The learned potential PET-MAD relaxed 112 starts, which were made by docking it at random sites. It then tried 96 changes to the lowest. Another learned potential relaxed 144 more starts. DFT relaxed 5 of the proposed structures.", "known_errors": ["Against 9 binding energies of H, O and small molecules on Ru, Rh and Ir, derived from measurements, the mean absolute error was 0.33 eV (29% of the mean size) in rev-vdW-DF2, 0.49 (43%) in r²SCAN+rVV10, 0.33 (29%) in optB88-vdW and 0.29 (25%) in RPBE. In rev-vdW-DF2, all of them were too strong. RPBE's error is mostly that of NH₃ and two alkanes, which it binds too weakly or not at all. In rev-vdW-DF2, 7 differences between them of over 0.2 eV (0.61 on average) were 25% off, and 100% had the right sign. So rev-vdW-DF2 missed our pass mark (0.2 eV and 25%, with differences under 50% off and 85% right in sign). Trends between faces are barely tested. No measured case had a halogen, a precursor or a large ligand, or was on Mo or a compound.", "A random 75 early fragments were searched again, about three times as hard and from another seed. In rev-vdW-DF2 that found a state over 0.1 eV lower (3% of a mean formation energy) in 6 of them, by at most 0.8 eV. The larger ones among them had had about 50 to 65 starts on PET-MAD, where later ones have 112."], "first_starts_that_became_something_else_on_PET-MAD": {"CH3NC* + CH2CNC*": 5, "cyclo[C(NC)CH2N(CH3)C]*": 4, "cyclo[CCH2N(CH3)CCN]*": 1}, "formation_energy_eV": {"reaction": "5 CH4(g) + 2 NH3(g) → CH3N(C)CH2CNC* + 10.5 H2(g)", "rev-vdW-DF2": 6.72, "r²SCAN+rVV10": 7.75, "optB88-vdW": 6.75, "RPBE": 9.21, "range": "2.49 eV, 33% of their mean size (1.03 eV without RPBE)", "signs": "agree"}, "in_rev-vdW-DF2": {"bonded": "C to 3 Ni (×2); N to 1 Ni; C to 2 Ni", "bonds_to_the_slab_Å": {"C1–Ni(s)": [1.83, 1.84, 1.96], "N2–Ni(s)": [2.21], "C3–Ni(s)": [1.91, 2.2], "C8–Ni(s)": [1.83, 1.85, 1.9]}, "own_bonds_Å": {"C1–N2": 1.31, "N2–C3": 1.38, "C3–C4": 1.53, "C4–N7": 1.46, "N7–C8": 1.33, "N7–C9": 1.46}, "bader_charge_e": -0.88, "bader_charges_e": {"C1": 0.16, "N2": -1.12, "C3": 0.19, "C4": 0.35, "N7": -1.12, "C8": 0.13, "C9": 0.34}, "work_function_eV": {"clean": 5.33, "with_it": 4.14}, "d_band_centre_of_the_bonded_atoms_when_clean_eV": -1.46, "moment_of_the_cell_μB": {"clean": 41.45, "with_it": 37.6}, "largest_move_of_a_slab_atom_Å": 0.15, "wavenumbers_cm-1": "62 107 119 157 199 234 257 289 346 377 393 418 449 488 560 660 872 927 975 1065 1086 1106 1163 1199 1242 1276 1375 1392 1424 1430 1496 2890 2924 2927 2983 3046", "poses_and_their_eV_above_it_on_the_structures_mesh": [["C to 3 Ni (×2); N to 1 Ni; C to 2 Ni", 0.0], ["C to 3 Ni (×2); N to 1 Ni; C to 2 Ni", 0.05], ["C to 3 Ni (×2); N to 1 Ni; C to 2 Ni", 0.09]], "structure_Å": "C1 0.00 0.00 1.21; N2 0.39 -0.89 2.10; C3 1.34 -1.82 1.70; C4 1.67 -2.74 2.87; H5 2.27 -2.17 3.60; H6 0.72 -3.03 3.37; N7 2.40 -3.95 2.50; C8 2.37 -4.35 1.23; C9 3.10 -4.69 3.55; H10 2.38 -5.03 4.31; H11 3.58 -5.56 3.09; H12 3.86 -4.05 4.02; Ni(s) -0.13 -1.59 0.07; Ni(s) -1.32 0.67 0.15; Ni(s) 1.17 0.74 0.00; Ni(s) 2.39 -1.48 0.15; Ni(s) 2.40 -5.79 0.11; Ni(s) 1.15 -3.64 0.04; Ni(s) 3.66 -3.62 0.03"}, "run_times": ["a search for a fragment's poses with the learned potential PET-MAD (76 atoms): 620 s on 16 vCPUs (AMD EPYC).", "relaxations with a learned potential, and not DFT (76 atoms): 27 s on one shared H100.", "rev-vdW-DF2 relaxation of a slab, 6 runs (64 to 76 atoms): 78 to 557 s each on 16 vCPUs (AMD EPYC, Intel Xeon).", "rev-vdW-DF2 single point on a slab, with a search for lower electronic states, 3 runs (64 to 76 atoms): 125 to 168 s each on 16 vCPUs (AMD EPYC, Intel Xeon).", "r²SCAN+rVV10 single point on a slab, with a search for lower electronic states, 2 runs (64 to 76 atoms): 550 to 612 s each on 16 vCPUs (Intel Xeon).", "optB88-vdW single point on a slab, with a search for lower electronic states, 2 runs (64 to 76 atoms): 158 to 461 s each on 16 vCPUs (AMD EPYC, Intel Xeon).", "RPBE single point on a slab, with a search for lower electronic states, 2 runs (64 to 76 atoms): 147 to 316 s each on 16 vCPUs (AMD EPYC, Intel Xeon).", "rev-vdW-DF2 force constants of an adsorbate by finite differences in the DFT code, 2 runs (76 atoms): 674 to 1,053 s each on 16 vCPUs (AMD EPYC, Intel Xeon)."]}